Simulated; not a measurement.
{"formula": "UNi2SiC", "space_group": "Cmcm", "property": "Bader charges", "method": {"name": "r²SCAN, with Bader's analysis of the density", "program": "our DFT code", "known_error": "In our tests on over 100 crystals, our DFT code's and VASP's mean charges of an element differed by 0.01 e in the median, and by about 0.3 e at most, in perchlorates, where our DFT code's match a calculation with all the electrons."}, "notes": ["A Bader charge is not an oxidation state: in a salt it's usually smaller, and in an alloy it also counts how the atoms share the space.", "Our own script averages the atoms' charges, and gives any maximum of the density on a bond between two like atoms of a non-metal or metalloid to those atoms.", "Electrons between the atoms, as in an electride, count as an atom's unless the density has a maximum there.", "The values leave out spin–orbit coupling.", "The remaining notes are on the crystal's structure and ground state.", "A partly filled 5f shell has several states in r²SCAN, and a calculation can end in one that is up to 0.1 eV per atom above the lowest, with another gap and another ranking of the magnetic orders. In our tests, r²SCAN's volumes for metals with moments on uranium ran from 4% too small to 7% too large. In our tests against measurement, r²SCAN bound uranium's carbides too weakly, by 0.05 to 0.3 eV per atom, and most where they have least carbon.", "DFT can miss strong correlation in the 5f bands of uranium, so the real states at the Fermi level may be quite different.", "r²SCAN can give a metal moments that are too large, or that the real one lacks, and can choose the wrong order."], "caution": "The crystal's structure or ground state is in some doubt; see the notes after the results.", "structure": {"cell": {"a": 3.548, "b": 11.004, "c": 6.709}, "sites": [["U", "4c", 0, 0.467, 0.25], ["Ni", "8f", 0, 0.1721, 0.0564], ["Si", "4c", 0, 0.7351, 0.25], ["C", "4a", 0, 0, 0]], "relaxed_in": "r²SCAN", "starting_structure": "a guess, made by putting other elements into another crystal's structure, and relaxing or resizing it with learned potentials"}, "values": {"mean_charges_e": {"U": 1.81, "Ni": -0.24, "Si": 0.1, "C": -1.42}, "mean_basin_volumes_Å3": {"U": 17.7, "Ni": 12.0, "Si": 13.0, "C": 10.7}}, "ground_state": {"method": "r²SCAN", "program": "our DFT code", "energy_above_hull_meV_per_atom": 3, "magnetic_order": "antiferromagnetic"}, "notes_on_the_results": {"notes": ["The remaining notes are on the crystal's structure and ground state.", "The ground state's moments on uranium are the spins alone, without the orbital moments that spin–orbit coupling brings. The real moments on uranium, and their order, may be quite different, and in many such metals they vanish."]}, "run_times": {"this_property": ["Our DFT code, r²SCAN single point with Bader charges (20 atoms, 336 k-points, spin-polarised): 69 s on 16 vCPUs (AMD EPYC)."]}}